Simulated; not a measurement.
{"formula": "La3Nb8O24", "space_group": "C2/m", "property": "surface energy and work function", "of": {"face": "(0 0 1)", "terminations": ["half a plane of O, with 4 Nb at 1.91 Å beneath it as cut", "half a plane of O, with 4 Nb at 1.91 Å beneath it as cut"]}, "method": {"name": "r²SCAN on a slab", "program": "dft", "known_error": "In our r²SCAN tests, work functions were 0.2 eV too low on average and up to 0.7 (37 faces of 16 crystals), and five elements' mean surface energies within 21% of measurement; compounds' are untested."}, "notes": ["The surface stress is rough: in our test on one face of a metal, it went from 0.8 to 1.9 N/m with the mesh and the thickness.", "The cut leaves half of one plane on each side, and a face that ends in a whole plane can have very different values.", "The cut breaks 6.5 Nb–O (1.91 Å) bonds per nm², for the two new faces together.", "The slab's two sides end in the same planes, but their atoms may lie differently, so its energy and stress are their means, and any pair of numbers has one for each.", "The slab is bare and stoichiometric. A learned potential (PET-OMat) chose its cut and starting positions, from which r²SCAN relaxed it, with its middle held. A reconstruction may have been missed, and no other thickness was tried."], "caution": "The crystal's structure or ground state is in some doubt; see the notes after the results.", "structure": {"cell": {"a": 15.712, "b": 7.836, "c": 8.886, "beta": 116.19}, "sites": [["La", "2a", 0, 0, 0], ["La", "4i", 0.2478, 0, -0.0004], ["Nb", "8j", 0.0581, 0.2539, 0.7392], ["Nb", "8j", 0.1882, 0.2529, 0.2607], ["O", "4f", 0.25, 0.25, 0.5], ["O", "4h", 0, 0.2662, 0.5], ["O", "4i", 0.0658, 0, 0.7561], ["O", "4i", 0.1862, 0, 0.2387], ["O", "4i", 0.315, 0, 0.7775], ["O", "4i", 0.4245, 0, 0.2172], ["O", "8j", 0.0579, 0.2398, 0.232], ["O", "8j", 0.1279, 0.2232, -0.0002], ["O", "8j", 0.1943, 0.2498, 0.7769]], "relaxed_in": "r²SCAN", "starting_structure": "a calculated one from the Materials Project", "slab": {"atoms": 70, "thickness_A": 15.9, "surface_cell": {"a": 7.84, "b": 8.78, "gamma": 116.5}}}, "values": {"mean_surface_energy_J_per_m2": 1.04, "work_function_eV": [5.43, 5.43], "mean_tensile_surface_stress_averaged_over_directions_N_per_m": 1.1, "outer_atoms_move_out_from_slab_middle_A": [{"O": 0.18}, {"O": 0.18}]}, "ground_state": {"method": "r²SCAN", "program": "dft", "energy_above_hull_meV_per_atom": 12, "magnetic_order": "none"}, "notes_on_the_results": {"notes": ["Another cut of this face gives 1.18 J/m², as the mean of its two sides.", "The remaining notes are on the crystal's structure and ground state.", "The ground state's Fermi level lies about 0.5 eV above a gap of about 2.3 eV, with 1 electron between them for every 35 atoms. A functional without exact exchange, or a high symmetry, can spread out a carrier that the real crystal traps."]}, "run_times": {"this_property": ["The learned potential PET-OMat, first guess at the structure, which DFT may not use (35 atoms): 10 s on 4 vCPUs (AMD EPYC).", "The learned potential PET-OMat, screening and relaxations of candidate slabs, 5 runs: from 1.9 min (at most 112 atoms, 1 face) to 14 min (at most 112 atoms, 12 faces) on 16 vCPUs, summing to 27 min.", "r²SCAN relaxation in a fixed cell, 6 runs (70 atoms, cell with vacuum): from 2.8 min (20 k-points, 10 steps) to 7.6 min (25 k-points, 14 steps) on 16 vCPUs, summing to 26 min.", "r²SCAN relaxation in a fixed cell, 2 runs (70 atoms, 25 k-points, cell with vacuum): 6 s (6 steps) and 12 s (11 steps) on one H100 GPU.", "r²SCAN single point, 8 runs: from 61 s (35 atoms, 420 k-points) to 4.9 min (70 atoms, 49 k-points, cell with vacuum) on 16 vCPUs, summing to 23 min.", "r²SCAN single point, 4 runs: from 4 s (35 atoms, 441 k-points) to 8 s (70 atoms, 49 k-points, cell with vacuum) on one H100 GPU, summing to 24 s.", "Together these used 20 vCPU-hours and 43 s of an H100.", "These runs were for 8 cuts of its faces together."]}}